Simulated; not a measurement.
{"formula": "Eu2PdH4", "space_group": "Pnma", "property": "surface energy and band edges", "of": {"face": "(0 0 1)", "termination": "EuPdH, with H at 0.12 Å beneath it as cut"}, "method": {"name": "r²SCAN on a slab, with HSE06 for the band edges that are marked so", "program": "our DFT code", "known_error": "Magnets with a gap are untested, and on ten faces of other crystals ionisation energies were on average 0.8 eV too low in r²SCAN and 0.4 eV off in HSE06, and up to 1.7 and 1.1 too low."}, "notes": ["The slab was started in the crystal's magnetic order, and no other was tried at the face.", "The moments are sizes, for each element's outermost atoms, however deep those lie. Each is within a sphere whose radius is about 0.4 of its atom's shortest bond, so a change in that bond at the face changes the value by that alone.", "The cut breaks 20.0 Eu–H (2.58 to 2.97 Å), 5.0 Eu–Eu (3.54 Å), 5.0 Eu–Pd (3.04 Å) and 5.0 Pd–H (1.81 Å) bonds per nm², besides 10.0 Eu–Pd (3.28 Å) contacts, for the two new faces together.", "The slab's atoms weren't shaken in DFT, so any distortion that orders the orbitals at the face may have been missed. In our tests with a U on six faces whose ions have a choice of orbitals, shaking lowered two surface energies, by 12 and 23%.", "The slab is bare and stoichiometric. A learned potential (PET-OMat) chose its cut and starting positions, from which r²SCAN relaxed it, with its middle held. A reconstruction may have been missed.", "The remaining notes are on the crystal's structure and ground state.", "r²SCAN can make the volume of a compound of divalent Eu 5% too small.", "r²SCAN puts europium's filled 4f states too high, so the real gap may be much wider than r²SCAN's.", "r²SCAN can choose the wrong magnetic order, or give one to a crystal that really has none."], "structure": {"cell": {"a": 7.444, "b": 5.382, "c": 9.489}, "sites": [["Eu", "4c", 0.0093, 0.25, 0.1692], ["Eu", "4c", 0.3505, 0.25, 0.9092], ["Pd", "4c", 0.2612, 0.25, 0.5853], ["H", "4c", 0.173, 0.25, 0.4071], ["H", "4c", 0.4989, 0.25, 0.6024], ["H", "8d", 0.1758, 0.5257, 0.6571]], "relaxed_in": "r²SCAN", "starting_structure": "a measured one, of the deuterated compound, from the Crystallography Open Database", "slab": {"atoms": 84, "thickness_A": 28.5, "surface_cell": {"a": 5.38, "b": 7.44, "gamma": 90.0}}}, "values": {"surface_energy_J_per_m2": 0.73, "ionisation_energy_eV": 2.45, "electron_affinity_eV": 1.98, "ionisation_energy_hse06_eV": 3.31, "electron_affinity_hse06_eV": 1.66, "gap_at_face_eV": 0.47, "tensile_surface_stress_averaged_over_directions_N_per_m": 0.8, "outer_atoms_move_out_from_slab_middle_A": {"H": -0.09, "Eu": -0.19, "Pd": -0.28}, "moment_within_spheres_of_topmost_atoms_μB": {"Eu": 6.8}, "their_moment_within_spheres_in_the_crystal_μB": {"Eu": 6.77}}, "ground_state": {"method": "r²SCAN", "program": "our DFT code", "energy_above_hull_meV_per_atom": 26, "magnetic_order": "ferromagnetic"}, "notes_on_the_results": {"notes": ["The band edges in HSE06 rest on its gap for the crystal, of 1.66 eV. With divalent europium this gap depends on the code: VASP's is usually about 0.3 eV narrower than our DFT code's.", "Another cut of this face gives 0.71 J/m²."]}, "run_times": {"this_property": ["The learned potential PET-OMat, first guess at the structure, which DFT may not use (28 atoms): 10 s on 4 vCPUs (AMD EPYC).", "The learned potential PET-OMat, screening and relaxations of candidate slabs, 4 runs: from 73 s (at most 96 atoms, 1 face) to 6.2 min (at most 96 atoms, 10 faces) on 16 vCPUs, summing to 15 min.", "Our DFT code, r²SCAN relaxation in a fixed cell, 8 runs (spin-polarised, cell with vacuum): from 64 s (84 atoms, 15 k-points, 2 steps) to 7.0 min (56 atoms, 15 k-points, 11 steps) on 16 vCPUs (Intel Xeon), summing to 22 min.", "Our DFT code, r²SCAN single point, 18 runs (spin-polarised): from 26 s (28 atoms, 90 k-points) to 16 min (84 atoms, 66 k-points, cell with vacuum) on 16 vCPUs (Intel Xeon), summing to 49 min.", "Our DFT code, r²SCAN single point with band energies, 5 runs (spin-polarised): from 22 s (28 atoms, 64 k-points, bands at 1 k-point) to 10 min (84 atoms, 18 k-points, bands at 22 k-points, cell with vacuum) on 16 vCPUs (Intel Xeon), summing to 29 min.", "Our DFT code, r²SCAN single point with band energies (28 atoms, 24 k-points, bands at 1 k-point, spin-polarised): 38 s on 4 vCPUs (Intel Xeon).", "Our DFT code, HSE06 single point with band energies (28 atoms, 24 k-points, bands at 3 k-points, spin-polarised): 1.9 min on 16 vCPUs (Intel Xeon).", "Our DFT code, HSE06 single point, 4 runs (56 atoms, spin-polarised, cell with vacuum): from 5.4 min (6 k-points) to 6.9 min (9 k-points) on 16 vCPUs, summing to 26 min.", "Together these used 38 vCPU-hours.", "These runs were for 5 cuts of its faces together."]}}